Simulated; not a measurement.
{"formula": "Cd2ZnTe2Se", "space_group": "Cmc2_1", "property": "effective masses", "method": {"name": "r²SCAN+rVV10 without spin–orbit coupling or phonons, as the bare bands' conductivity masses, averaged over each edge's carriers at 300 K", "program": "The DFT code and BoltzTraP2 26.3.1", "known_error": "In our tests against HSE06 with spin–orbit coupling, r²SCAN's mean masses were 8% off for the electrons of 12 semiconductors and 13% off for the holes of nine, which were mostly too light."}, "notes": ["A carrier's mass is the harmonic mean over directions.", "The distance to the next band is the least at one k-point, among the states within 0.1 eV of the edge.", "Spin–orbit coupling on its heavy atoms can change the masses markedly.", "The remaining notes are on the crystal's structure and ground state.", "The gap in r²SCAN+rVV10 is typically 20 to 30% too narrow, by our tests.", "With spin–orbit coupling a gap in r²SCAN+rVV10 is usually too narrow, so it needn't be nearer the real one than the gap without."], "structure": {"cell": {"a": 13.283, "b": 7.594, "c": 7.158}, "sites": [["Cd", "8b", 0.1564, 0.1779, 0], ["Zn", "4a", 0, 0.3558, 0.4768], ["Te", "8b", 0.1562, 0.1794, 0.6063], ["Se", "4a", 0, 0.3562, 0.1321]], "relaxed_in": "r²SCAN+rVV10", "starting_structure": "a calculated one from the Alexandria database"}, "values": {"electron_mass_mₑ": 0.11, "electron_masses_by_direction_mₑ": {"along c": 0.1, "along a": 0.11, "along b": 0.11}, "electron_density_of_states_mass_mₑ": 0.1, "effective_density_of_conduction_states_at_300_K_per_cm3": 8.5e+17, "conduction_bottom_at": "Γ", "distance_to_the_next_conduction_band_eV": 0.61, "hole_mass_mₑ": 0.67, "hole_masses_by_direction_mₑ": {"along a": 0.39, "along b": 0.9, "along c": 1.3}, "hole_density_of_states_mass_mₑ": 0.82, "effective_density_of_valence_states_at_300_K_per_cm3": 1.9e+19, "valence_top_at": "Γ", "distance_to_the_next_valence_band_eV": 0.0}, "ground_state": {"method": "r²SCAN+rVV10", "program": "dft", "energy_above_hull_meV_per_atom": 30, "magnetic_order": "none"}, "run_times": {"this_property": ["r²SCAN+rVV10 single point with band energies, 6 runs (12 atoms, 36 k-points): from 12 s (bands at 36 k-points) to 44 s (bands at 320 k-points) on 16 vCPUs (AMD EPYC), summing to 3.3 min.", "BoltzTraP2, band interpolation and Boltzmann transport (12 atoms, 4 bands, 399 irreducible k-points): 8 s on 4 vCPUs (AMD EPYC).", "Together these used 53 vCPU-minutes."]}}